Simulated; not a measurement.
{"formula": "Pb7Br2F12", "space_group": "P-6", "property": "spin–orbit splittings at the band edges", "method": {"name": "r²SCAN with spin–orbit coupling", "program": "dft", "known_error": "In our tests on 11 semiconductors with no atom heavier than tellurium, r²SCAN's split-off energies were typically 5% under the measured ones (in Carrier and Wei, arXiv:cond-mat/0403409), while its gaps are usually too narrow, and its spin splittings have had only one test against measurement (Sakano et al., arXiv:1205.3005)."}, "notes": ["The bands, and so the gap, were made self-consistent with spin–orbit coupling, with no atom moved.", "Coordinates of k are in the reciprocal axes of the conventional cell.", "The remaining notes are on the crystal's structure and ground state.", "Without spin–orbit coupling, the gap in r²SCAN of a halide of Tl or Pb is typically about 10% too narrow.", "With spin–orbit coupling a gap in r²SCAN is usually too narrow, so it needn't be nearer the real one than the gap without."], "structure": {"cell": {"a": 10.349, "c": 4.011}, "sites": [["Pb", "1a", 0, 0, 0], ["Pb", "3j", 0.4099, 0.0993, 0], ["Pb", "3k", 0.1062, 0.7133, 0.5], ["Br", "1c", "1/3", "2/3", 0], ["Br", "1f", "2/3", "1/3", 0.5], ["F", "3j", 0.1165, 0.276, 0], ["F", "3j", 0.4337, 0.3852, 0], ["F", "3k", 0.0402, 0.4247, 0.5], ["F", "3k", 0.2049, 0.1267, 0.5]], "relaxed_in": "r²SCAN", "starting_structure": "a measured one from the Crystallography Open Database"}, "values": {"r²SCAN_gap_without_the_coupling_eV": 4.53, "r²SCAN_gap_with_the_coupling_eV": 4.01, "valence_top_at": "Γ", "conduction_bottom_at": "near k = (0, 0, 0.33)", "valence_spin_splitting_meV": 0, "valence_spin_splitting_coefficient_α_eV_Å": "under 0.05", "conduction_spin_splitting_meV": 260}, "ground_state": {"method": "r²SCAN", "program": "dft", "energy_above_hull_meV_per_atom": 0, "magnetic_order": "none"}, "notes_on_the_results": {"notes": ["Without the coupling, neither edge is a threefold level that lies clear of the other bands, so no split-off energy is given.", "Spins at the valence edge: the band's two branches lie within 1 meV of each other. Near Γ they have no splitting that is linear in k, or one with a coefficient under 0.05 eV Å. The fit gives about 0.025, which is too small to be resolved here.", "Spins at the conduction edge: the band's two branches lie 262 meV apart. The edge is a valley away from the k-points at which time reversal makes them meet, so it has no linear coefficient. Of such points the band comes nearest to the edge at M, 80 meV higher, near which its branches part by 2αk, with α of 0.26 eV Å roughly along [1 0 0], 0.13 along [0 0 1], and next to nothing at right angles to both."]}, "run_times": {"this_property": ["r²SCAN+SOC single point with band energies (21 atoms, 54 k-points, with a search for the band edges over many further k-points): 82 s on 16 vCPUs (AMD EPYC)."]}}